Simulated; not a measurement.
{"formula": "MgNi3B", "space_group": "Pm-3m", "property": "optical response and colour of a metal", "method": {"name": "r²SCAN", "program": "dft", "known_error": "In our tests on 21 metals, its reflectance near 633 nm missed the measured one by 4 percentage points in the median, but by 19 to 28 in copper, TiN and AuAl₂, and in an earlier test by 38 in VN."}, "notes": ["The spectrum is that of independent particles, without local fields or spin–orbit coupling. The free electrons' damping isn't calculated, but taken as 0.1 eV. The transitions between bands are smeared by 0.1 eV, and their lifetimes, which would smooth peaks and dips, are left out.", "A reflectance is a flat surface's at normal incidence, and the colour is that of its mirror reflection in daylight. They and ε are means over polarisations. The film is free-standing and has that mean ε, and the sunlight is AM1.5G. The sphere is far smaller than the wavelength, and a value for a range is a mean over photon energy. The dip is the lowest clear local minimum from 390 to 750 nm, and its place is only rough.", "These are the figures of the magnetic order that is given, and can change much with that order. The plasma energy and colour can be far off if the moments are false.", "The lowest plasmon is taken as the first energy at which ε₁ rises through zero with an ε₂ under 2, or under 5 if that zero is sharp. The strongest peak of energy loss can lie far higher. Over 8 eV ε₁ often grazes zero, so the plasmon can be many eV wide, and another zero could have counted. Its energy hasn't been tested against measurement."], "caution": "The crystal's structure or ground state is in some doubt; see the notes after the results.", "structure": {"cell": {"a": 3.826}, "sites": [["Mg", "1a", 0, 0, 0], ["Ni", "3c", 0, 0.5, 0.5], ["B", "1b", 0.5, 0.5, 0.5]], "relaxed_in": "r²SCAN", "starting_structure": "a calculated one from the Materials Project"}, "values": {"unscreened_plasma_energy_of_free_electrons_eV": 3.85, "lowest_plasmon_eV": 16.25, "interband_onset_eV": null, "reflectance_percent": {"450 nm": 44, "550 nm": 55, "633 nm": 62, "650 nm": 63}, "permittivity_at_633_nm": {"ε1": -8.1, "ε2": 16}, "dip_in_reflectance": {"wavelength_nm": 430, "reflectance_percent": 41}, "interband_ε2": {"0.5 eV": 41, "0.75 eV": 41, "1 eV": 35, "1.25 eV": 33, "1.5 eV": 24, "2 eV": 15, "3 eV": 11, "5 eV": 4.4}, "plasmonic_quality_−ε1/ε2_at_633_nm": 0.5, "colour_CIELAB": {"L*": 79, "a*": 2, "b*": 11, "C*": 12}, "sunlight_absorbed_by_an_opaque_piece_percent": 41, "daylight_through_a_10_nm_film_percent": 33, "absorption_of_a_small_sphere_in_water_um2_per_um3": {"400 to 700 nm": 22, "700 to 1350 nm": 5.2}, "mean_interband_ε2_from_800_to_2500_nm": 35}, "ground_state": {"method": "r²SCAN", "program": "dft", "energy_above_hull_meV_per_atom": 74, "magnetic_order": "ferromagnetic", "kind_of_order_is_decided_in_this_method": false}, "notes_on_the_results": {"notes": ["The mean ε₁ first rises through zero at 2.88 eV, but with an ε₂ of 9.5 that is too damped to count as a plasmon. The lowest zero that is sharp, or has little loss, is the plasmon at 16.25 eV.", "Up to 8 eV, the mean ε₂ of the transitions between bands has local peaks of 5.5 at 5.7 eV and 5.6 at 6.9 eV. It is already over 1 at 0.3 eV, the lowest energy that is looked at, so no onset is given. A clear window, in which it stays under 1 just above the plasmon, is looked for only where the plasmon lies under 5 eV.", "Between 0.5 and 5 eV, a small sphere of it in water absorbs with its most prominent peak at 4.49 eV, where its cross-section for each volume is 86 μm² per μm³ and ε is −1.3 + 4.5i. The sphere's plasmon needs ε₁ near −3.5 and a small ε₂.", "The remaining notes are on the crystal's structure and ground state.", "The magnetic order is undecided, since the lowest states are too close to rank with confidence. DFT often gives a metal weak moments that the real one lacks, so this one's may not be real."]}, "run_times": {"this_property": ["r²SCAN single point with independent-particle optics (5 atoms, 1,458 k-points, 70 bands, k·p interpolation between the k-points, spin-polarised): 50 s on 4 vCPUs (AMD EPYC)."]}}